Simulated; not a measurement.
{"step": "Ni(EtCp)2* → Ni(cyclo[C(CHCH3)CHCHCHCH])(EtCp)* + H*", "covered_by": "I*, 6 in the cell, or 3.9 a nm²", "abbreviations": {"EtCp": "ethylcyclopentadienyl, C7H9"}, "face": "NiSi(111)", "about": "Part of a network of reactions for the thermal atomic layer deposition of NiSi on itself. The slab was cut from the crystal at rev-vdW-DF2's lattice (a = 5.156, b = 3.364, c = 5.600 Å), and is 8.2 Å thick, with its lowest 57% of atoms held and Ni and Si outermost. In rev-vdW-DF2 it had the lowest surface energy, by only 1 to 3%, of 39 endings of 9 low-index faces that aren't polar, each in its smallest cell, at chemical potentials midway between those of the film's equilibria with its two neighbouring solids. In rev-vdW-DF2's tests of this slab with Cl, CO and an adatom, a finer k-mesh than the energies' moved an energy of adsorption by up to 0.01 eV (0.8%), a wider cell (where the site was the same) by 0.009 eV (0.7%), and more held layers by 0.03 eV (2.3%), where the percentages are of those energies' mean size.", "method": "Plane-wave PAW DFT in our DFT code. rev-vdW-DF2 made the structures and vibrations, from starts that learned potentials proposed, and r²SCAN+rVV10, optB88-vdW and RPBE are single points on those structures. optB88-vdW is close kin to rev-vdW-DF2, so their agreement shows little. RPBE has no dispersion, so it binds large fragments too weakly, to the slab and to each other. A star marks what is adsorbed. Energies are electronic, with no zero-point energy unless they say so. PET-MAD ran with D3 dispersion. The slab is Ni56Si64, with its lowest 68 atoms held, in a cell of 1.54 nm² by 27.5 Å, with a dipole correction. Its k-mesh is 2×2 shifted for structures and 3×3 shifted for energies, which are extrapolated from a Gaussian smearing of 0.2 eV. Each energy had a search for lower electronic states. rev-vdW-DF2's also tested for a magnet, and the other methods have spin only where it found one. In a bond or a structure the slab's atoms are marked (s) and the layer's (l), and z is from the slab's highest atom under the layer alone. Atoms count as bonded within 1.22 times the sum of their covalent radii plus 0.1 Å, and hollows of different stacking aren't told apart. Wavenumbers are with the slab held still, so by the reduced mass the stretch of a bond to one of its atoms is too low, by up to about half where that atom is much the lighter. The layer is held still too, so the stretch of a heavy atom's bond to one of its light atoms can be several times too low. The layer's copies are spectators, and whatever the equation names is added to them. Every structure has that same count, which stay whole on the slab but are arranged anew, and its energy is taken against the layer alone, as its own search arranged it, which needn't be the lowest way. What is added can squeeze the spectators into the rest of a small cell, which can cost more than on a wide face at this coverage. Only a metal atom that is added, bare or in a complex, may bond to spectators, and not if one of its ligands is their like. Any other bond to one counts as another species, and so as another step. Whether such a layer would form, or last at a process's temperature, isn't tested here. Each reactant and product is at its lowest found, in a cell of its own with the whole layer. But Ni(EtCp)2* was sought by landing the free molecule, so a lower form may lie behind a barrier. A path may pass through such a form, and the values still count from the given one.", "the_layer_alone_in_rev-vdW-DF2": {"copies_by_their_bonds": {"I to 1 Si": 4, "I to 1 Ni and 1 Si": 2}}, "search": "The learned potential PET-MAD began 18 scans and 40 guesses with the bonds half made, tried tops in 64 further arrangements of the spectators, and refined the lowest. A further search put DFT's top on the clean face among the spectators. DFT tried only the lowest few paths, and a lower one may exist. Moves between sites, of the spectators too, are taken to be faster than the step.", "known_errors": ["Against 15 barriers of small molecules on Ru, Rh, Ir and NiAl, derived from measurements (three are those of functionals that match molecular beams, one of them RPBE), the mean absolute error was 0.41 eV (46% of the mean size) in rev-vdW-DF2, 0.50 (55%) in r²SCAN+rVV10, 0.35 (39%) in optB88-vdW and 0.16 (18%) in RPBE. On average rev-vdW-DF2 put the 7 from the gas 0.56 eV (77%) too low, the 5 splittings on the surface 0.29 eV (31%) too low and the 3 recombinations 0.28 eV (22%) too high. In rev-vdW-DF2, 29 differences between them of over 0.2 eV (0.87 on average) were 58% off, and 86% had the right sign. So rev-vdW-DF2 missed our pass mark (0.2 eV and 25%, with differences under 50% off and 85% right in sign). RPBE met it. Trends between faces are barely tested. No measured case had a halogen, a precursor or a large ligand, or was on Mo or a silicide.", "In all 26 whole reactions that were checked against tabulated enthalpies (of metal halides, carbonyls and RuO₄), all four methods put the way from the gaseous precursor to the film too far uphill, by a mean 1.6 to 1.9 eV a molecule (47% to 57% of the mean size). Their spread doesn't show this error, and how it's shared among the steps is unknown.", "That check is of clean faces. Among spectators only two values were checked, water's binding among O on Ru and CO's barrier to burning among O on Rh (with 0.44 of a layer, against the measured 0.5), and the mean absolute error was 0.18 eV (20% of the mean size) in rev-vdW-DF2, 0.33 (37%) in r²SCAN+rVV10, 0.18 (21%) in optB88-vdW and 0.27 (30%) in RPBE. These are too few for a pass.", "A lower arrangement may exist. A fragment that is no step's reactant has seldom had such a start.", "Of 161 random states and tops on covered faces, a search twice as long from another seed found one lower by over 0.1 eV for 29 (18%), by 1.12 eV at most, and only a higher one for 25. It found one for 1 of the 2 that had none.", "In 14 random cases with no spin in the narrower cells, VASP's r²SCAN+rVV10 gave the saddles' heights over their two ends within 0.008 eV of this program's on average (1.0% of their mean size), and 0.04 eV at worst."], "outcome": "The top is a saddle that was converged on DFT's forces, with a negative curvature along its mode. DFT relaxations from its two sides gave the structures before and after it. Those could stop at 0.05 eV/Å, so either may be a shelf and no true minimum.", "top_above_the_reactants_eV": {"covered": {"rev-vdW-DF2": 0.96, "r²SCAN+rVV10": 1.02, "optB88-vdW": 0.96, "RPBE": 0.88, "range": "0.14 eV, 15% of their mean size (0.06 eV without RPBE)"}, "clean": {"rev-vdW-DF2": 0.95, "r²SCAN+rVV10": 1.0, "optB88-vdW": 0.94, "RPBE": 0.81}}, "top_above_the_free_molecule_eV": {"covered": {"rev-vdW-DF2": -0.82, "r²SCAN+rVV10": -0.59, "optB88-vdW": -0.98, "RPBE": 1.25, "range": "2.23 eV, 245% of their mean size (0.39 eV without RPBE)", "signs": "differ, but only by RPBE's"}, "clean": {"rev-vdW-DF2": -1.2, "r²SCAN+rVV10": -1.03, "optB88-vdW": -1.27, "RPBE": 0.22}}, "rise_of_the_top_from_the_clean_face_eV": {"rev-vdW-DF2": 0.38, "r²SCAN+rVV10": 0.43, "optB88-vdW": 0.29, "RPBE": 1.02, "range": "0.73 eV, 138% of their mean size (0.14 eV without RPBE)", "signs": "agree"}, "rates": {"about": "By transition-state theory, at kT/h over the highest in free energy of the top and the two sides, with no tunnelling, diffusion or count of equivalent paths. Where two fragments meet, a constant is per site, and is to be multiplied by both coverages. The adsorbate's atoms vibrate harmonically on a rigid slab, with imaginary modes and those under 50 cm⁻¹ raised to that, which understates the entropy of what is loosely bound. They leave out the layer's own vibrations and the entropy of its arrangements. The products apart have no energy here, so no rise to them is counted.", "°C": [200, 300, 400], "forward": {"rev-vdW-DF2_zero_point_change_to_the_top_eV": -0.16, "rev-vdW-DF2_prefactor_over_the_top_at_300_°C_per_s": "8.0e+12", "log10_rate_constant_per_s": {"rev-vdW-DF2": [4.3, 5.9, 7.0], "r²SCAN+rVV10": [3.7, 5.3, 6.5], "optB88-vdW": [4.4, 5.9, 7.0], "RPBE": [5.2, 6.6, 7.6], "range": [1.5, 1.3, 1.1], "range_without_RPBE": [0.7, 0.6, 0.5]}}, "from_the_gas": {"about": "Of an ideal gas that is trapped at every collision, and then either leaves or takes this step, on 15 sites a nm². It assumes a free way to where the path begins, which may be a ready hole in the layer, so the real chance may be orders of magnitude lower.", "collisions_per_site_and_s_at_10_Pa": [5200.0, 4700.0, 4300.0], "log10_chance_per_collision_if_the_way_in_is_free": {"rev-vdW-DF2": [0.0, -0.1, -0.7], "r²SCAN+rVV10": [-0.5, -1.5, -2.3], "optB88-vdW": [0.0, 0.0, -0.1], "RPBE": [-19.9, -17.7, -16.1], "range": [19.9, 17.7, 16.0], "range_without_RPBE": [0.5, 1.5, 2.2]}}}, "in_rev-vdW-DF2": {"apart": {"Ni(EtCp)2*": "C to 1 Si (×2)"}, "along_the_path": {"before": {"eV_against_the_top_on_the_structures_mesh": -0.72, "parting_C22–H23_Å": 1.11, "bonded": "C to 1 Si"}, "top": {"eV_against_the_top_on_the_structures_mesh": 0.0, "parting_C22–H23_Å": 1.69, "bonded": "H to 1 Si; C to 1 Si"}, "after": {"eV_against_the_top_on_the_structures_mesh": -0.17, "parting_C22–H23_Å": 2.53, "bonded": "H to 1 Si; C to 1 Si"}}, "at_the_top": {"bonds_to_the_slab_Å": {"H23–Si(s)": [1.61], "C32–Si(s)": [1.97]}, "own_bonds_Å": {"C2–C6": 1.53, "Ni1–C9": 2.1, "C6–C9": 1.5, "Ni1–C10": 2.16, "C9–C10": 1.43, "Ni1–C12": 2.12, "C10–C12": 1.42, "Ni1–C14": 2.09, "C12–C14": 1.44, "Ni1–C16": 2.08, "C9–C16": 1.45, "C14–C16": 1.42, "C18–C22": 1.5, "C22–C25": 1.39, "Ni1–C26": 2.03, "C25–C26": 1.44, "Ni1–C28": 1.94, "C26–C28": 1.44, "Ni1–C30": 2.04, "C28–C30": 1.43, "C25–C32": 1.51, "C30–C32": 1.51}, "bader_charge_e": -0.66, "bader_charges_e": {"Ni1": 0.59, "C2": 0.03, "C6": 0.07, "C9": -0.09, "C10": -0.1, "C12": -0.11, "C14": -0.11, "C16": -0.12, "C18": 0.04, "C22": -0.03, "C25": -0.02, "C26": -0.11, "C28": -0.1, "C30": -0.11, "C32": -0.56}, "work_function_eV": {"the_layer_alone": 4.93, "with_it": 4.26}, "wavenumbers_cm-1": "582i 31 41 47 61 69 78 94 97 132 156 169 171 186 227 230 258 277 289 308 355 392 413 436 459 498 572 582 596 617 625 647 721 758 765 773 784 817 821 834 848 852 868 885 887 911 936 958 966 999 1018 1020 1026 1035 1040 1046 1057 1064 1076 1157 1188 1191 1224 1225 1249 1283 1295 1332 1337 1345 1351 1362 1364 1375 1404 1416 1421 1427 1442 1453 1456 1544 2906 2909 2941 2943 2951 2977 2992 3005 3013 3025 3077 3113 3130 3134 3136 3146 3153", "to_the_nearest_spectators_Å": ["H33–I(l) 2.85", "H21–I(l) 3.27", "H5–I(l) 3.31"], "structure_Å": "Ni1 0.00 0.00 4.58; C2 -1.49 -3.40 5.41; H3 -0.77 -3.34 4.58; H4 -0.93 -3.66 6.32; H5 -2.17 -4.23 5.20; C6 -2.26 -2.09 5.58; H7 -2.99 -2.20 6.40; H8 -2.85 -1.89 4.67; C9 -1.40 -0.90 5.87; C10 -0.14 -0.88 6.55; H11 0.42 -1.76 6.88; C12 0.31 0.46 6.62; H13 1.25 0.80 7.05; C14 -0.70 1.31 6.05; H15 -0.66 2.39 5.97; C16 -1.75 0.48 5.59; H17 -2.66 0.80 5.09; C18 1.80 3.58 3.54; H19 1.17 3.87 4.40; H20 2.16 4.51 3.07; H21 2.66 3.03 3.92; C22 0.98 2.77 2.58; H23 2.02 2.82 1.25; H24 0.20 3.32 2.04; C25 0.79 1.40 2.69; C26 1.60 0.46 3.42; H27 2.56 0.70 3.88; C28 1.09 -0.87 3.24; H29 1.59 -1.81 3.49; C30 -0.21 -0.71 2.68; H31 -0.90 -1.53 2.47; C32 -0.29 0.62 1.98; H33 -1.28 1.11 2.06; Si(s) 2.50 2.45 -0.24; Si(s) -0.04 0.37 0.04; I(l) -3.91 0.02 2.31; I(l) 5.43 3.87 2.40; I(l) -2.40 -5.38 2.10"}}, "notes": ["In RPBE the reactant lies above the free molecule at this structure, so barriers and rates from that state mean little there."], "doubts": ["The barrier to getting through the layer from the gas has no estimate here, and may be what limits this step."], "run_times": ["a search for a fragment's layers with the learned potential PET-MAD (136 atoms): 3,030 s on 16 vCPUs (AMD EPYC).", "anneals by molecular dynamics, and relaxations with a learned potential, and not DFT (126 atoms): 107 s on one shared H100.", "relaxations with a learned potential, and not DFT (126 atoms): 1 s on one shared H100.", "rev-vdW-DF2 relaxation of a slab in our DFT code, 5 runs (126 atoms): 106 to 313 s each on 16 vCPUs (AMD EPYC, Intel Xeon).", "rev-vdW-DF2 single point on a slab in our DFT code, with a search for lower electronic states, 4 runs (126 to 159 atoms): 160 to 1,051 s each on 16 vCPUs (AMD EPYC, Intel Xeon).", "a search for a fragment's poses with the learned potential PET-MAD (153 atoms): 2,976 s on 16 vCPUs (AMD EPYC).", "a search for a step's saddles with the learned potential PET-MAD, 3 runs (153 to 159 atoms): 740 to 2,608 s each on 16 vCPUs (AMD EPYC, Intel Xeon).", "a search for a fragment's poses among spectators with the learned potential PET-MAD (159 atoms): 527 s on 16 vCPUs (AMD EPYC).", "rev-vdW-DF2 search for a saddle and its ends in our DFT code, with the learned potential PET-MAD choosing the steps, 3 runs (159 atoms): 1,467 to 3,864 s each on 16 vCPUs (AMD EPYC, Intel Xeon).", "r²SCAN+rVV10 single point on a slab in our DFT code, with a search for lower electronic states, 2 runs (126 to 159 atoms): 391 to 626 s each on 16 vCPUs (AMD EPYC, Intel Xeon).", "optB88-vdW single point on a slab in our DFT code, with a search for lower electronic states, 2 runs (126 to 159 atoms): 107 to 556 s each on 16 vCPUs (AMD EPYC, Intel Xeon).", "RPBE single point on a slab in our DFT code, with a search for lower electronic states, 2 runs (126 to 159 atoms): 79 to 102 s each on 16 vCPUs (AMD EPYC, Intel Xeon).", "rev-vdW-DF2 force constants of an adsorbate by finite differences in our DFT code, 6 runs (159 atoms): 984 to 2,377 s each on 16 vCPUs (AMD EPYC, Intel Xeon)."]}